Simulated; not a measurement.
{"formula": "Pd4InGe", "space_group": "Pnma", "property": "plasma frequency and Fermi velocity", "method": {"name": "r²SCAN", "program": "The DFT code and BoltzTraP2 26.3.1", "known_error": "In our tests on 28 metals, its plasma frequencies missed the measured ones by 13% in the median and were mostly too high, most of all in the magnets Fe and FeSn, at 1.7 and 2.6 times the measured."}, "notes": ["BoltzTraP2 interpolated the bands from 1710 irreducible k-points. The sums over the Fermi surface are at 300 K, without spin–orbit coupling. The plasma frequency is Drude's, unscreened. All electrons are taken to have one mean free path λ, which isn't calculated. Correlations that make electrons heavier are left out."], "structure": {"cell": {"a": 6.984, "b": 3.379, "c": 16.333}, "sites": [["Pd", "4c", 0.0139, 0.25, 0.067], ["Pd", "4c", 0.0462, 0.25, 0.7938], ["Pd", "4c", 0.126, 0.25, 0.5519], ["Pd", "4c", 0.136, 0.25, 0.3468], ["In", "4c", 0.2652, 0.25, 0.189], ["Ge", "4c", 0.2501, 0.25, 0.946]], "relaxed_in": "r²SCAN", "starting_structure": "a calculated one from the Alexandria database"}, "values": {"plasma_frequency_eV": 4.95, "rms_fermi_velocity_1e5_m_per_s": 6.57, "resistivity_times_mean_free_path_1e-16_ohm_m2": 14.0, "lowest_plasma_frequency_eV": 4.49, "highest_plasma_frequency_eV": 5.49, "resistivity_times_mean_free_path_along_best_axis_1e-16_ohm_m2": 10.9, "resistivity_times_mean_free_path_along_worst_axis_1e-16_ohm_m2": 17.0}, "ground_state": {"method": "r²SCAN", "program": "dft", "energy_above_hull_meV_per_atom": 30, "magnetic_order": "none"}, "notes_on_the_results": {"notes": ["The plasma frequency is 5.49 eV along b, 4.80 along c and 4.49 along a, with a root mean square of 4.95. On their own k-mesh, these sums have 0.35 states per eV and atom at the Fermi level.", "The resistivity times λ is 10.9 × 10⁻¹⁶ Ω m² along b, 15.5 along c and 17.0 along a, with a harmonic mean of 14.0."]}, "run_times": {"this_property": ["r²SCAN single point with band energies, 2 runs (24 atoms, 120 k-points): 77 s (bands at 112 k-points) and 88 s (bands at 51 k-points) on 4 vCPUs.", "r²SCAN single point with band energies, 5 runs (24 atoms, 120 k-points): from 5 s (bands at 340 k-points) to 5 s (bands at 428 k-points) on one H100 GPU, summing to 25 s.", "r²SCAN single point with band energies, 6 runs (24 atoms, 120 k-points): from 46 s (bands at 265 k-points) to 2.2 min (bands at 340 k-points) on 16 vCPUs, summing to 8.7 min.", "BoltzTraP2, band interpolation and Boltzmann transport, 5 runs (24 atoms, 10 bands): from 5 s (51 irreducible k-points) to 21 s (1,710 irreducible k-points) on 4 vCPUs (Intel Xeon), summing to 48 s.", "Together these used 2.6 vCPU-hours and 25 s of an H100."]}}